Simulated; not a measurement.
{"formula": "Na2Zn3(SeO3)4", "space_group": "C2/c", "property": "relaxed structure and ground state", "method": {"name": "optB86b-vdW", "program": "VASP 6.6.1", "in_general": "The crystal is relaxed with density functional theory in VASP, a plane-wave PAW code, using optB86b-vdW, a nonlocal van der Waals functional, with spin. DFT starts from a learned potential's guess (PET-MAD or PET-OMat) where that lies near the starting structure, and from the starting structure too where the guess goes far. A few collinear magnetic orders are tried wherever a moment survives, and the relaxation keeps the starting symmetry unless such an order lowers it. All this is at 0 K, for perfectly ordered crystals, without zero-point energy, spin–orbit coupling or a Hubbard U. VASP gives the energies, forces and stresses, and our own optimiser moves the atoms and the cell, with the stress corrected for the finite cutoff."}, "structure": {"cell": {"a": 12.119, "b": 6.69, "c": 14.709, "beta": 90.55}, "sites": [["Na", "8f", 0.1252, 0.1393, 0.4629], ["Zn", "4e", 0, 0.2291, 0.25], ["Zn", "8f", 0.0081, 0.312, 0.8679], ["Se", "8f", 0.1424, 0.3256, 0.0683], ["Se", "8f", 0.1858, 0.1033, 0.7328], ["O", "8f", 0.0291, 0.3989, 0.1398], ["O", "8f", 0.0677, 0.2044, 0.984], ["O", "8f", 0.1006, 0.0877, 0.6375], ["O", "8f", 0.1306, 0.3146, 0.7823], ["O", "8f", 0.1311, 0.0907, 0.2981], ["O", "8f", 0.1781, 0.4533, 0.5234]], "relaxed_in": "optB86b-vdW", "starting_structure": "a measured one from the Crystallography Open Database", "before_relaxation": {"space_group": "C2/c", "cell": {"a": 12.141, "b": 6.731, "c": 14.552, "beta": 90.17}, "sites": [["Na", "8f", 0.1274, 0.1345, 0.463], ["Zn", "4e", 0, 0.2201, 0.25], ["Zn", "8f", 0.005, 0.3173, 0.8678], ["Se", "8f", 0.1392, 0.3296, 0.0681], ["Se", "8f", 0.1821, 0.1061, 0.7315], ["O", "8f", 0.0286, 0.393, 0.1397], ["O", "8f", 0.0703, 0.2133, 0.9828], ["O", "8f", 0.1, 0.0855, 0.6373], ["O", "8f", 0.1248, 0.3113, 0.7776], ["O", "8f", 0.1312, 0.0825, 0.2971], ["O", "8f", 0.1694, 0.4487, 0.5275]]}}, "values": {"volume_Å3_per_atom": 14.2, "density_g_per_cm3": 4.18, "formation_energy_eV_per_atom": -1.288, "band_gap_eV": 3.54, "least_direct_gap_eV": 3.64, "magnetic_order": "none"}, "measured": ["Measured at 293 K: a = 12.141 Å, b = 6.731 Å, c = 14.552 Å and β = 90.17° (Lü et al., Journal of Solid State Chemistry, 2016; COD 1560651). The relaxed volume is 0.3% larger. In the measured cell, the relaxed fractional coordinates put every atom within 0.13 Å of its measured place."], "notes_on_the_results": {"notes": ["Relaxed Na₂Zn₃(SeO₃)₄: space group C2/c, 42 atoms in the primitive cell, 14.20 Å³ per atom, 4.18 g/cm³", "Neighbours: Na has 7 O (6 at 2.37 to 2.61 and 1 at 2.96 Å) [1 more O at 3.45 Å]. Zn1 has 4 O (2 at 1.97 and 2 at 2.01 Å) [ZnO₄ tetrahedron, angles 97 to 124°]. Zn2 has 5 O (4 at 1.96 to 2.00 and 1 at 2.76 Å) [1 more O at 2.93 Å]. Se1 and Se2 have 3 O at 1.68 to 1.81 Å [SeO₃ trigonal pyramid]. O1 has 1 Se at 1.81 Å, 2 Zn at 1.99 and 2.01 Å and 1 Na at 2.96 Å. O2 has 1 Se at 1.73 Å, 1 Zn at 1.98 Å (Se–O–Zn 129°) and 2 Na at 2.42 and 2.51 Å. O3 and O5 have 1 Se at 1.74 to 1.75 Å, 1 Zn at 1.97 to 2.00 Å (Se–O–Zn 112 to 117°) and 1 Na at 2.45 to 2.61 Å. O4 has 1 Se at 1.73 Å and 2 Zn at 1.96 and 2.76 Å. O6 has 1 Se at 1.68 Å and 2 Na at 2.37 and 2.47 Å. The shortest Na–Zn distance is 3.19 Å, Zn–Zn 3.47 Å and Na–Na 3.53 Å.", "Formation energy: −1.288 eV per atom, from bcc Na (space group Im-3m), hcp Zn (space group P6_3/mmc), trigonal Se (space group P3_121) and O₂ molecules.", "Magnetism: no moments survive from a start with parallel spins.", "Band gap (optB86b-vdW): 3.54 eV, indirect, from the zone-boundary point k = (1, 0, 0) to a point near k = (0, 0.22, 0). The least direct gap is 3.64 eV, at a point near k = (0.89, 0, −0.3). Here k is in the reciprocal axes of the conventional cell."]}, "run_times": {"this_calculation": ["The learned potential PET-MAD, first guess at the structure, which DFT may not use (42 atoms): 13 s on 4 vCPUs (Intel Xeon).", "VASP, optB86b-vdW single point, 2 runs (42 atoms): 2.5 min (9 k-points, spin-polarised, light settings) and 6.3 min (50 k-points) on 32 vCPUs.", "The learned potential PET-OMat, finite-difference Hessian to precondition DFT's relaxation (42 atoms): 13 s on 4 vCPUs (Intel Xeon).", "VASP, optB86b-vdW relaxation (42 atoms, 9 k-points, 4 steps): 7.3 min on 32 vCPUs (Intel Xeon).", "VASP, optB86b-vdW single point with band energies (42 atoms, 16 k-points, bands at 116 k-points): 20 min on 32 vCPUs (Intel Xeon).", "Together these used 19 vCPU-hours."]}}